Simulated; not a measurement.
{"formula": "Ti4ZnC2", "space_group": "Cmcm", "property": "plasma frequency and Fermi velocity", "method": {"name": "r²SCAN", "program": "The DFT code and BoltzTraP2 26.3.1", "known_error": "In our tests on 28 metals, its plasma frequencies missed the measured ones by 13% in the median and were mostly too high, most of all in the magnets Fe and FeSn, at 1.7 and 2.6 times the measured."}, "notes": ["BoltzTraP2 interpolated the bands from 574 irreducible k-points. The sums over the Fermi surface are at 300 K, without spin–orbit coupling. The plasma frequency is Drude's, unscreened. All electrons are taken to have one mean free path λ, which isn't calculated. Correlations that make electrons heavier are left out."], "values": {"plasma_frequency_eV": 3.12, "rms_fermi_velocity_1e5_m_per_s": 3.16, "resistivity_times_mean_free_path_1e-16_ohm_m2": 16.7, "lowest_plasma_frequency_eV": 2.3, "highest_plasma_frequency_eV": 4.25, "resistivity_times_mean_free_path_along_best_axis_1e-16_ohm_m2": 9.39, "resistivity_times_mean_free_path_along_worst_axis_1e-16_ohm_m2": 29.5}, "structure": {"cell": {"a": 3.143, "b": 10.46, "c": 11.013}, "sites": [["Ti", "4a", 0, 0, 0], ["Ti", "4c", 0, 0.4197, 0.25], ["Ti", "8f", 0, 0.2584, 0.605], ["Zn", "4c", 0, 0.1125, 0.25], ["C", "8f", 0, 0.3651, 0.0591]], "relaxed_in": "r²SCAN", "starting_structure": "a calculated one from the Alexandria database"}, "ground_state": {"method": "r²SCAN", "program": "dft", "energy_above_hull_meV_per_atom": 41, "magnetic_order": "none"}, "notes_on_the_results": {"notes": ["The plasma frequency is 4.25 eV along a, 2.41 along b and 2.30 along c, with a root mean square of 3.12. On their own k-mesh, these sums have 0.48 states per eV and atom at the Fermi level.", "The resistivity times λ is 9.39 × 10⁻¹⁶ Ω m² along a, 25.4 along b and 29.5 along c, with a harmonic mean of 16.7."]}, "run_times": {"this_property": ["r²SCAN single point with band energies, 5 runs (14 atoms, 324 k-points): from 13 s (bands at 96 k-points) to 27 s (bands at 574 k-points) on 16 vCPUs (AMD EPYC), summing to 1.8 min.", "BoltzTraP2, band interpolation and Boltzmann transport, 3 runs (14 atoms, 8 bands): from 2 s (96 irreducible k-points) to 4 s (574 irreducible k-points) on 4 vCPUs (AMD EPYC), summing to 9 s.", "Together these used 29 vCPU-minutes."]}}